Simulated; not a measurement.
{"formula": "LaMg3Ga2", "space_group": "Immm", "property": "electric field gradients and quadrupole couplings", "method": {"name": "r²SCAN", "program": "dft", "known_error": "In our tests on 74 crystals, 83 quadrupole couplings of various elements lay typically 10% from the measured ones, and within 25% four times in five, though small ones can be far off."}, "notes": ["The gradients are for atoms at rest. Vzz is the tensor's principal value of largest size. A coupling is the size of eQVzz/h, for the isotope's tabulated quadrupole moment Q (Stone, IAEA, INDC(NDS)-0833, 2021). A site's number counts its element's sites in the structure's order."], "caution": "Some of these results are doubtful; see the notes after them.", "structure": {"cell": {"a": 4.554, "b": 8.458, "c": 14.466}, "sites": [["La", "4i", 0, 0, 0.1337], ["Mg", "4g", 0, 0.332, 0], ["Mg", "8l", 0, 0.1885, 0.3382], ["Ga", "4h", 0, 0.3523, 0.5], ["Ga", "4j", 0.5, 0, 0.3045]], "relaxed_in": "r²SCAN", "starting_structure": "a calculated one from the Alexandria database"}, "values": {"sites": {"La": {"Vzz_1e21_V_per_m2": 13.4, "asymmetry": 0.12, "isotope": "139La", "quadrupole_coupling_size_MHz": 66.9, "highest_NQR_line_MHz": 14.3}, "Mg1": {"Vzz_1e21_V_per_m2": -0.83, "asymmetry": 0.51, "isotope": "25Mg", "quadrupole_coupling_size_MHz": 3.98, "highest_NQR_line_MHz": 1.14}, "Mg2": {"Vzz_1e21_V_per_m2": 1.75, "asymmetry": 0.87, "isotope": "25Mg", "quadrupole_coupling_size_MHz": 8.43, "highest_NQR_line_MHz": 2.28}, "Ga1": {"Vzz_1e21_V_per_m2": 3.16, "asymmetry": 0.33, "Vzz_axis": "along b (towards a neighbouring Ga)", "isotope": "69Ga", "quadrupole_coupling_size_MHz": 13.1, "highest_NQR_line_MHz": 6.66}, "Ga2": {"Vzz_1e21_V_per_m2": -5.79, "asymmetry": 0.7, "Vzz_axis": "along a", "isotope": "69Ga", "quadrupole_coupling_size_MHz": 23.9, "highest_NQR_line_MHz": 12.9}}}, "ground_state": {"method": "r²SCAN", "program": "dft", "energy_above_hull_meV_per_atom": 72, "magnetic_order": "none"}, "notes_on_the_results": {"notes": ["By Löwdin's projections, Ga1's p orbital along the axis of Vzz holds 0.96 electrons, and the two across it 1.09 each on average; Ga2's p orbital along the axis of Vzz holds 1.21 electrons, and the two across it 1.14 each on average. These counts move charge from anions to cations, so they compare only between sites with like neighbours, and to about 0.03 electron. In our tests an imbalance of under 0.2 electron followed the gradient poorly.", "At La, Mg1 and Mg2, a coarser mesh of k-points may change the gradient by up to a quarter, or by 0.04 × 10²¹ V/m² where it is small.", "Where the asymmetry is near 1, Vzz's sign and axis say little.", "The remaining notes are on the crystal's structure and ground state.", "Another structure of this formula, one from Alexandria in space group C2/m, lies 47 meV per atom below the crystal."]}, "run_times": {"this_property": ["r²SCAN single point with electric field gradients, 2 runs (12 atoms): 7 s (324 k-points) and 27 s (768 k-points) on 16 vCPUs.", "r²SCAN single point (12 atoms, 324 k-points): 9 s on 16 vCPUs (AMD EPYC).", "Together these used 11 vCPU-minutes."]}}